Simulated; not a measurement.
{"formula": "Rb2BiNpO6", "space_group": "Fm-3m", "property": "Mössbauer parameters", "of": {"nucleus": "237Np"}, "method": {"name": "r²SCAN", "program": "dft", "known_error": "In our tests its isomer shifts missed 6 measured ones by 6 mm/s on average, of a range of 92."}, "notes": ["The parameters are for atoms at rest. They are calculated with harder PAW data than usual. Velocities are for the γ ray of 59.54 keV.", "The isomer shift is against NpAl₂, from the density at the nucleus by a straight line that is fitted to the measured shifts of 6 sites. So few sites, of which only one is in a metal, make the known error itself unsure. The one of Np(VI) was missed by 16 mm/s when it was left out of the fit.", "The values leave out spin–orbit coupling.", "The remaining notes are on the crystal's structure and ground state.", "Where empty 5f levels set the gap, that in r²SCAN can be far narrower than a hybrid functional's, and we haven't tested it against measurement.", "With spin–orbit coupling a gap in r²SCAN is usually too narrow, so it needn't be nearer the real one than the gap without."], "values": {"sites": {"Np": {"isomer_shift_mm_per_s": -79, "quadrupole_coupling_mm_per_s": 0}}}, "structure": {"cell": {"a": 8.726}, "sites": [["Rb", "8c", 0.25, 0.25, 0.25], ["Bi", "4a", 0, 0, 0], ["Np", "4b", 0.5, 0.5, 0.5], ["O", "24e", 0.2682, 0, 0]], "relaxed_in": "r²SCAN", "starting_structure": "a calculated one from the Alexandria database"}, "ground_state": {"method": "r²SCAN", "program": "dft", "energy_above_hull_meV_per_atom": 31, "magnetic_order": "none"}, "run_times": {"this_property": ["r²SCAN single point with electric field gradients (10 atoms, 6×6×6 k-mesh, 800 eV cutoff): 15 s on 4 vCPUs (Intel Xeon)."]}}